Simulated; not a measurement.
{"formula": "Sc5Rh4Pd", "space_group": "P4/mmm", "property": "electric field gradients and quadrupole couplings", "method": {"name": "r²SCAN", "program": "our DFT code", "known_error": "In our tests on 74 crystals, 83 quadrupole couplings of various elements lay typically 10% from the measured ones, and within 25% four times in five, though small ones can be far off."}, "notes": ["The gradients are for atoms at rest. Vzz is the tensor's principal value of largest size. A coupling is the size of eQVzz/h, for the isotope's tabulated quadrupole moment Q (Stone, IAEA, INDC(NDS)-0833, 2021). A site's number counts its element's sites in the structure's order.", "The gradient at Pd is what is left of large parts that cancel. In our repeats of gradients over 0.3 × 10²¹ V/m² that passed our other checks, our DFT code's and VASP's sizes differed by over a quarter at 3 of 36 sites of Pd and 12 of 55 of Pt."], "caution": "Some of these results are doubtful; see the notes after them.", "structure": {"cell": {"a": 3.212, "c": 16.289}, "sites": [["Sc", "1a", 0, 0, 0], ["Sc", "2g", 0, 0, 0.198], ["Sc", "2g", 0, 0, 0.3961], ["Rh", "2h", 0.5, 0.5, 0.0993], ["Rh", "2h", 0.5, 0.5, 0.2985], ["Pd", "1d", 0.5, 0.5, 0.5]], "relaxed_in": "r²SCAN", "starting_structure": "a calculated one from the Open Quantum Materials Database"}, "values": {"sites": {"Sc1": {"Vzz_1e21_V_per_m2": -0.47, "asymmetry": 0.0, "Vzz_axis": "along c", "isotope": "45Sc", "quadrupole_coupling_size_MHz": 2.5, "highest_NQR_line_MHz": 0.536}, "Sc2": {"Vzz_1e21_V_per_m2": -0.49, "asymmetry": 0.0, "Vzz_axis": "along c", "isotope": "45Sc", "quadrupole_coupling_size_MHz": 2.59, "highest_NQR_line_MHz": 0.554}, "Sc3": {"Vzz_1e21_V_per_m2": -0.06, "asymmetry": 0.0, "Vzz_axis": "along c", "isotope": "45Sc", "quadrupole_coupling_size_MHz": 0.302, "highest_NQR_line_MHz": 0.065}, "Rh1": {"Vzz_1e21_V_per_m2": 0.89, "asymmetry": 0.0}, "Rh2": {"Vzz_1e21_V_per_m2": 0.88, "asymmetry": 0.0}, "Pd": {"Vzz_1e21_V_per_m2": -0.42, "asymmetry": 0.0, "isotope": "105Pd", "quadrupole_coupling_size_MHz": 6.65, "highest_NQR_line_MHz": 1.99}}}, "ground_state": {"method": "r²SCAN", "program": "our DFT code", "energy_above_hull_meV_per_atom": 6, "magnetic_order": "none"}, "notes_on_the_results": {"notes": ["At Sc1, a coarser mesh of k-points changes the gradient by 6%.", "At Sc3, a coarser mesh of k-points changes the gradient by 34%.", "At Rh1, Rh2 and Pd, a coarser mesh of k-points may change the gradient by up to a quarter, or by 0.04 × 10²¹ V/m² where it is small."]}, "run_times": {"this_property": ["Our DFT code, r²SCAN single point with electric field gradients, 2 runs (10 atoms): 8 s (2,352 k-points) and 11 s (1,176 k-points) on 16 vCPUs (AMD EPYC)."]}}